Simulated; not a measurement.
{"formula": "RaCeMn2O5", "space_group": "P4/mmm", "property": "orbital make-up of the electronic states", "method": {"name": "r²SCAN+U (U = 1 eV on Ce and 1.7 eV on Mn), with Löwdin's projections of the states", "program": "dft", "known_error": "We haven't tested it with a U on an f shell, and without a U another choice of orbitals often changes a share by 10 to 60% of itself, and typically moves a centre by 0.1 eV, or by 0.3 for an early metal's d and 0.7 for a metal's p."}, "notes": ["The DFT code projects the states on free atoms' orbitals, made orthogonal by Löwdin's method, and our own script averages over energy, so counts and shares are approximate.", "A shell's centre is the mean energy of the middle 80% of its filled states, over all its element's atoms, and its marks are the means around their 10% and 90% points. Its count includes its share of the bonds, so a formally empty shell has one too.", "What a shell has below the lowest energy that is counted, as in the 2s bands of N, O and F, is left out, so its count can be short.", "Energies are from the Fermi level, and states are counted down to −12 eV. A shell may have gaps between its marks, so its centre is a mean and needn't be a level. Weight in a distant band can pull a mark far out, and the centre too.", "The U lowers the filled states of the shell that it acts on and raises the empty ones, so these figures depend on its size.", "Densities of states are of both spins, and are converged to about 5%, except beside narrow peaks and in dips. Those at the Fermi level are averaged over about 0.1 eV, so beside a steep edge they take in its tail.", "The rest of the states lies in shells that aren't named, such as most elements' outer s, or in no orbital, as between the atoms. Most metals' empty p shells aren't projected on, so their neighbours' counts and shares take in part of that weight.", "The empty d shell of Ra is projected on for the shares, and not for the counts.", "The d shells of Ra and Ce are wide enough to take in part of the neighbours' states, so their weight in the filled states and at the Fermi level can be too high.", "These states are calculated without spin–orbit coupling, which would split Ce 4f.", "The remaining notes are on the crystal's structure and ground state.", "Nearly all the compounds of Ra from which the hull is built are copies of like elements' compounds, so a missing competing phase is likelier than usual.", "r²SCAN+U can choose the wrong magnetic order, or give one to a crystal that really has none."], "caution": "The crystal's structure or ground state is in some doubt; see the notes after the results.", "structure": {"cell": {"a": 4.029, "c": 7.764}, "sites": [["Ra", "1a", 0, 0, 0], ["Ce", "1b", 0, 0, 0.5], ["Mn", "2h", 0.5, 0.5, 0.2631], ["O", "1c", 0.5, 0.5, 0], ["O", "4i", 0, 0.5, 0.3123]], "relaxed_in": "r²SCAN+U (U = 1 eV on Ce and 1.7 eV on Mn)", "starting_structure": "a guess, made by putting other elements into another crystal's structure, with its cell estimated from like compounds, by learned potentials and a fit to DFT's volumes"}, "values": {"filled_shells": {"Ce 5d": {"electrons_per_atom": 1.3, "centre_eV": -4.84, "lower_mark_eV": -6.5, "upper_mark_eV": -2.8}, "Ce 4f": {"electrons_per_atom": 1.0, "centre_eV": -1.1, "lower_mark_eV": -4.1, "upper_mark_eV": 0.0}, "Mn 3d": {"electrons_per_atom": 5.1, "centre_eV": -4.01, "lower_mark_eV": -6.1, "upper_mark_eV": -1.5}, "O 2p": {"electrons_per_atom": 5.1, "centre_eV": -4.09, "lower_mark_eV": -6.1, "upper_mark_eV": -2.2}}, "states_at_the_fermi_level_per_eV_per_atom": 0.36, "mean_states_per_eV_per_atom_in_ranges_from_the_fermi_level": {"−1.5 to 0 eV": null, "−0.3 to 0 eV": 0.3, "0 to 0.3 eV": 0.19, "0 to 1.5 eV": null}, "shares_at_the_fermi_level_percent": {"Ce 4f": 73, "O 2p": 14, "Mn 3d": 11, "Ce 5d": 1, "the rest": 2}, "states_at_the_fermi_level_per_eV_per_atom_of_its_element": {"Ra 6d": 0.005, "Ce 5d": 0.018, "Ce 4f": 2.35, "Mn 3d": 0.17, "O 2p": 0.091}}, "ground_state": {"method": "r²SCAN+U", "program": "dft", "energy_above_hull_meV_per_atom": 0, "magnetic_order": "ferrimagnetic", "kind_of_order_is_decided_in_this_method": false}, "notes_on_the_results": {"notes": ["No value is given for the mean density of states from −1.5 to 0 eV or from 0 to 1.5 eV, since the k-mesh may be too coarse for them.", "Within 1.5 eV of the Fermi level the density of states, per eV and atom and averaged over about 0.1 eV, is highest (0.88) at the upper end of that range. Within 1.5 eV of the Fermi level it is lowest (0.051) at +1.05 eV.", "The remaining notes are on the crystal's structure and ground state.", "The magnetic order is undecided, since most of the net moment is that of Ce spins, alone or in chains or layers, on which the other spins' couplings largely cancel, and no order was obtained that differs only in that these alternate.", "The electrons with a U may settle in several states, and this is the lowest that a search found in this cell.", "The crystal comes out as a metal with its U, which suits insulators: a U favours moments, and an order of charges or orbitals that would open a gap can be missed.", "r²SCAN+U can leave a compound of trivalent Mn without a gap, and in another magnetic order, where the real one is an insulating antiferromagnet."]}, "run_times": {"this_property": ["r²SCAN+U single point with density of states, 2 runs (9 atoms, 405 k-points, 2,304-point k-mesh for the density of states, spin-polarised): 50 s to 2.6 min each on 16 vCPUs.", "Of these, the runs added for the analysis of the shells (methods run: r²SCAN+U) used 41 vCPU-minutes.", "Of these, the runs added for the analysis of the Fermi level (methods run: r²SCAN+U) used 13 vCPU-minutes.", "A calculation may also rest on runs that weren't added for it."]}}